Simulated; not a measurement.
{"formula": "Ni4Rh5", "space_group": "I4/mmm", "property": "electric field gradients and quadrupole couplings", "method": {"name": "r²SCAN", "program": "our DFT code", "known_error": "In our tests on 74 crystals, none a known magnet or with a U, 83 quadrupole couplings lay typically 10% from the measured ones, but small ones can be far off, and in four salts with nearly degenerate d orbitals Fe's Mössbauer splittings were mostly 1.6 to 3 times too large."}, "notes": ["The gradients are for atoms at rest. Vzz is the tensor's principal value of largest size. A coupling is the size of eQVzz/h, for the isotope's tabulated quadrupole moment Q (Stone, IAEA, INDC(NDS)-0833, 2021). A site's number counts its element's sites in the structure's order.", "The gradient at Ni is less sure than the known error says. In our repeats of gradients over 0.3 × 10²¹ V/m² that passed our other checks, our DFT code's and VASP's sizes differed by over a quarter at 17 of 48 sites of Ni and 12 of 44 of Ir, against 4% of all others.", "The gradients are those of the magnetic state, whose order, uneven filling of the orbitals or slight distortion can give a site a gradient or an asymmetry that the structure's symmetry forbids. Where it makes a site's atoms differ, the largest is given. An NQR line leaves out the hyperfine field of that order, which would split it.", "The remaining notes are on the crystal's structure and ground state.", "r²SCAN can give a metal moments that are too large, or that the real one lacks, and can choose the wrong order."], "caution": "Some of these results are doubtful; see the notes after them.", "values": {"sites": {"Ni": {"Vzz_1e21_V_per_m2": -0.94, "asymmetry": 0.31, "Vzz_axis": "at right angles to c (towards a neighbouring Rh)", "isotope": "61Ni", "quadrupole_coupling_size_MHz": 3.69, "highest_NQR_line_MHz": 1.87}, "Rh1": {"Vzz_1e21_V_per_m2": 0.17, "asymmetry": 0.0}, "Rh2": {"Vzz_1e21_V_per_m2": 1.28, "asymmetry": 0.79}}}, "structure": {"cell": {"a": 7.831, "c": 3.703}, "sites": [["Ni", "8i", 0.3387, 0, 0], ["Rh", "2a", 0, 0, 0], ["Rh", "8h", 0.3306, 0.3306, 0]], "relaxed_in": "r²SCAN", "starting_structure": "a calculated one from the Alexandria database"}, "ground_state": {"method": "r²SCAN", "program": "our DFT code", "energy_above_hull_meV_per_atom": 39, "magnetic_order": "ferromagnetic"}, "notes_on_the_results": {"notes": ["By Löwdin's projections, Ni's d orbitals hold 8.73 electrons, and dxy + dx²−y² − (dxz + dyz)/2 − dz² is 0.00, with z along the axis of Vzz. These counts move charge from anions to cations, so they compare only between sites with like neighbours, and to about 0.03 electron. A positive imbalance makes Vzz more positive, but uneven p orbitals, which aren't counted, often outweigh it.", "At Rh1 and Rh2, a coarser mesh of k-points may change the gradient by up to a quarter, or by 0.04 × 10²¹ V/m² where it is small.", "The remaining notes are on the crystal's structure and ground state.", "The ground state leaves out spin–orbit coupling, which is strong on Rh, and can change or remove the moments, and with them the order and any gap."]}, "run_times": {"this_property": ["Our DFT code, r²SCAN single point with electric field gradients, 2 runs (9 atoms, spin-polarised): 1.7 min (1,536 k-points) and 2.1 min (3,993 k-points) on 16 vCPUs (Intel Xeon).", "Our DFT code, r²SCAN single point (9 atoms, 1,029 k-points, spin-polarised): 49 s on 16 vCPUs (Intel Xeon).", "Together these used 75 vCPU-minutes."]}}